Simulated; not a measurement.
{"formula": "CdO", "space_group": "Pm-3n", "property": "Bader charges", "method": {"name": "r²SCAN, with Bader's analysis of the density", "program": "our DFT code", "known_error": "In our tests on over 100 crystals, our DFT code's and VASP's mean charges of an element differed by 0.01 e in the median, and by about 0.3 e at most, in perchlorates, where our DFT code's match a calculation with all the electrons."}, "notes": ["A Bader charge is not an oxidation state: in a salt it's usually smaller, and in an alloy it also counts how the atoms share the space.", "Our own script averages the atoms' charges, and gives any maximum of the density on a bond between two like atoms of a non-metal or metalloid to those atoms.", "The remaining notes are on the crystal's structure and ground state.", "The gap of an oxide of Zn, Cd, In or tetravalent Sn in r²SCAN is often half the real one."], "values": {"mean_charges_e": {"Cd": 1.21, "O": -1.21}, "mean_basin_volumes_Å3": {"Cd": 20.1, "O": 16.9}}, "structure": {"cell": {"a": 6.216}, "sites": [["Cd", "6c", 0.25, 0, 0.5], ["O", "6d", 0.25, 0.5, 0]], "relaxed_in": "r²SCAN", "starting_structure": "a calculated one from the Open Quantum Materials Database"}, "ground_state": {"method": "r²SCAN", "program": "our DFT code", "energy_above_hull_meV_per_atom": 167, "magnetic_order": "none"}, "notes_on_the_results": {"notes": ["The basins leave out 8% of the cell, where the density is under 0.001 electrons per bohr³.", "The remaining notes are on the crystal's structure and ground state.", "The crystal lies 167 meV per atom above another structure of this formula, a measured one (COD 9006671) in space group Fm-3m."]}, "run_times": {"this_property": ["Our DFT code, r²SCAN single point with Bader charges (12 atoms, 256 k-points): 11 s on 4 vCPUs (Intel Xeon)."]}}